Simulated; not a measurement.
{"formula": "Rb4NaNp3O12", "space_group": "I4/mmm", "property": "electric field gradients and quadrupole couplings", "method": {"name": "r²SCAN+U (U = 1 eV on Np)", "program": "dft", "known_error": "In our tests on 74 crystals, none a known magnet or with a U, 83 quadrupole couplings lay typically 10% from the measured ones, but small ones can be far off, and in four salts with nearly degenerate d orbitals Fe's Mössbauer splittings were mostly 1.6 to 3 times too large."}, "notes": ["The gradients are for atoms at rest. Vzz is the tensor's principal value of largest size. A coupling is the size of eQVzz/h, for the isotope's tabulated quadrupole moment Q (Stone, IAEA, INDC(NDS)-0833, 2021). A site's number counts its element's sites in the structure's order.", "Spin–orbit coupling is left out, which can move the gradients at and beside Np. In our tests it moved some heavy elements' by next to nothing, and Bi's in Bi₂Se₃ by over half.", "The gradients are those of the magnetic state, whose order, uneven filling of the orbitals or slight distortion can give a site a gradient or an asymmetry that the structure's symmetry forbids. Where it makes a site's atoms differ, the largest is given. An NQR line leaves out the hyperfine field of that order, which would split it.", "The remaining notes are on the crystal's structure and ground state.", "The ground state's moments on neptunium are the spins alone, without the orbital moments that spin–orbit coupling brings. The real moments on neptunium, and their order, may be quite different, or they may vanish.", "With spin–orbit coupling a gap in r²SCAN+U is usually too narrow, so it needn't be nearer the real one than the gap without.", "r²SCAN+U can choose the wrong magnetic order, or give one to a crystal that really has none.", "With a U, an order of the f orbitals can distort a crystal far more than it really does."], "caution": "The crystal's structure or ground state is in some doubt; see the notes after the results.", "structure": {"cell": {"a": 8.668, "c": 8.65}, "sites": [["Rb", "8f", 0.25, 0.25, 0.25], ["Na", "2a", 0, 0, 0], ["Np", "2b", 0, 0, 0.5], ["Np", "4c", 0, 0.5, 0], ["O", "4d", 0, 0.5, 0.25], ["O", "4e", 0, 0, 0.2843], ["O", "8i", 0.2849, 0, 0], ["O", "8j", 0.2576, 0.5, 0]], "relaxed_in": "r²SCAN+U (U = 1 eV on Np)", "starting_structure": "a calculated one from the Alexandria database"}, "values": {"sites": {"Rb": {"Vzz_1e21_V_per_m2": 2.13, "asymmetry": 0.0, "isotope": "87Rb", "quadrupole_coupling_size_MHz": 6.89, "highest_NQR_line_MHz": 3.44}, "Na": {"Vzz_1e21_V_per_m2": 0.081, "asymmetry": 0.0, "Vzz_axis": "along c (towards a neighbouring O)", "isotope": "23Na", "quadrupole_coupling_size_MHz": 0.203, "highest_NQR_line_MHz": 0.102}, "Np1": {"Vzz_1e21_V_per_m2": null}, "Np2": {"Vzz_1e21_V_per_m2": null}, "O1": {"Vzz_1e21_V_per_m2": 3.8, "asymmetry": 0.0, "isotope": "17O", "quadrupole_coupling_size_MHz": 2.35, "highest_NQR_line_MHz": 0.706}, "O2": {"Vzz_1e21_V_per_m2": 4.56, "asymmetry": 0.0, "isotope": "17O", "quadrupole_coupling_size_MHz": 2.82, "highest_NQR_line_MHz": 0.846}, "O3": {"Vzz_1e21_V_per_m2": 3.77, "asymmetry": 0.17, "isotope": "17O", "quadrupole_coupling_size_MHz": 2.33, "highest_NQR_line_MHz": 0.696}, "O4": {"Vzz_1e21_V_per_m2": 4.2, "asymmetry": 0.04, "isotope": "17O", "quadrupole_coupling_size_MHz": 2.6, "highest_NQR_line_MHz": 0.779}}}, "ground_state": {"method": "r²SCAN+U", "program": "dft", "energy_above_hull_meV_per_atom": 0, "magnetic_order": "antiferromagnetic"}, "notes_on_the_results": {"notes": ["In 10²¹ V/m², Vzz comes out as +86.6 (asymmetry 0.00) at Np1 and +64.4 (asymmetry 0.23) at Np2. That isn't given as a value, since the f shell may be partly filled, and this calculation can't be relied on for which of its orbitals are filled.", "The remaining notes are on the crystal's structure and ground state.", "The crystal's relaxation began in space group Im-3m with 20 atoms in the primitive cell, and didn't keep that symmetry.", "The electrons with a U may settle in several states, and this is the lowest that a search found in this cell."]}, "run_times": {"this_property": ["r²SCAN+U single point with electric field gradients (20 atoms, 5×5×5 k-mesh, spin-polarised): 69 s on 16 vCPUs (Intel Xeon)."]}}